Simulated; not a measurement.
{"formula": "LaCoRuGe2", "space_group": "I-4m2", "property": "Bader charges", "method": {"name": "r²SCAN, with Bader's analysis of the density", "program": "our DFT code", "known_error": "In our tests on over 100 crystals, our DFT code's and VASP's mean charges of an element differed by 0.01 e in the median, and by about 0.3 e at most, in perchlorates, where our DFT code's match a calculation with all the electrons."}, "notes": ["A Bader charge is not an oxidation state: in a salt it's usually smaller, and in an alloy it also counts how the atoms share the space.", "Our own script averages the atoms' charges, and gives any maximum of the density on a bond between two like atoms of a non-metal or metalloid to those atoms.", "Electrons between the atoms, as in an electride, count as an atom's unless the density has a maximum there.", "The remaining notes are on the crystal's structure and ground state.", "r²SCAN puts the magnetic metals Cr, Fe and Co too low in energy beside many of their compounds, so one that has been made can seem unstable, most of all where that element is among its competing phases."], "structure": {"cell": {"a": 4.158, "c": 10.395}, "sites": [["La", "2a", 0, 0, 0], ["Co", "2c", 0, 0.5, 0.25], ["Ru", "2d", 0, 0.5, 0.75], ["Ge", "4e", 0, 0, 0.3646]], "relaxed_in": "r²SCAN", "starting_structure": "a calculated one, made by putting other elements into a structure from the Materials Project or the Crystallography Open Database and relaxing it with the learned potential PET-OMat"}, "values": {"mean_charges_e": {"La": 1.56, "Co": -0.2, "Ru": -0.64, "Ge": -0.36}, "mean_basin_volumes_Å3": {"La": 21.1, "Co": 14.0, "Ru": 18.8, "Ge": 18.0}}, "ground_state": {"method": "r²SCAN", "program": "our DFT code", "energy_above_hull_meV_per_atom": 27, "magnetic_order": "none"}, "run_times": {"this_property": ["Our DFT code, r²SCAN single point with Bader charges (5 atoms, 1,152 k-points): 26 s on 4 vCPUs (AMD EPYC)."]}}